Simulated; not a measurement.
{"material": "Re(0001) on Hf-ended SrHfO₃(010) (orthorhombic perovskite structure)", "family": "metal films on oxides and halides", "design": {"metal": "Re(0001)", "substrate": "SrHfO3(010):Hf"}, "interface": "Re(0001) on Hf-ended SrHfO₃(010) (orthorhombic perovskite structure)", "metal_structure": "hcp", "model": "A clean film on a clean face, at 0 K. It is strained to a common cell with at least six of its atoms to a layer, and never to a smaller one or a multiple of that, even where the two lattices match, so it usually meets the face at many different sites. The work of adhesion is the work to part them, or twice the metal's surface energy if that is less. The contact angle follows from it by the Young–Dupré equation.", "method": "r²SCAN+rVV10 with PAW at 450 eV, in the DFT code. The learned potential PET-MAD searched for the face's reconstruction and the film's placing, and DFT relaxed the lowest that it found, with the ceramic's lower half held and the film's outer layers rigid. There is no dipole correction. Each material's crystal and surface energy, and an insulator's band edges, were calculated once beforehand, and aren't among this design's timed runs.", "check_against_measurements": {"summary": "The work of adhesion was compared with published wetting, mostly read at second hand (Harding 1970, Ogino 1973, Li 1992, Gladkikh 2015, and others). Nearly all is of liquid drops, whose works were divided by 0.78, the median ratio of the liquids' measured tensions to the calculated surface energies. On 46 pairs, changes were 0.73 J/m² off, against 0.84 for predicting none, but changes of substrate alone were no better than predicting none, and Fe, Co and Ni on silica came out about 1 J/m² too low. So the least change is supported only for a change of metal. A single contact angle, fitted to all pairs, does better, at 0.60. Pairs that reacted in the laboratory were left out, though some are allowed here, such as Ti on MgO. The angle was not scored, and the height and the barrier are unchecked. Three pairs that were found later, on Y₂O₃ and BaTiO₃, were missed by 0.4 to 0.6 J/m², and leave those figures nearly as they are. Only 16 of the listed crystals were compared, so the rest are unchecked, as are films of Sb, Bi and compounds.", "properties": {"work of adhesion": {"bar": "missed, with an error in a change of 0.73 J/m² where at most 0.45 was allowed, and 73% of signs right where 80% were needed", "least_change_taken_as_resolved": "0.8 J/m²"}}, "failed": {"a work of adhesion's change between two substrates": "an error in a change of 0.68 J/m², against a bar of 0.45 and 0.60 for predicting no change"}}, "warnings": ["This face's ending names its highest atoms, or an ionic crystal's highest cation, which needn't make up its whole outer plane."], "work_of_adhesion_J_per_m2": 1.57, "work_to_part_J_per_m2": 1.57, "work_to_part_before_sides_relax_J_per_m2": 2.26, "work_to_part_by_PET_MAD_J_per_m2": 1.27, "contact_angle_degrees": 121, "metal_surface_energy_J_per_m2": 3.21, "ceramic_surface_energy_mean_of_both_faces_J_per_m2": 1.52, "first_layer_above_highest_ceramic_atom_angstrom": 1.89, "first_layer_to_nearest_ceramic_atom": {"Re–Sr": {"least_angstrom": 4.59, "mean_angstrom": 4.83}, "Re–O": {"least_angstrom": 2.17, "mean_angstrom": 2.7}, "Re–Hf": {"least_angstrom": 2.76, "mean_angstrom": 3.11}}, "in_the_top_angstrom_of_a_cell_of_the_bare_face": "4 O and 2 Hf", "area_angstrom2": 99.8, "film_principal_strains": [0.0267, -0.0124], "angle_as_laid_between_film_shortest_in_plane_bond_and_face_shortest_repeat_degrees": 15.9, "k_mesh": [3, 2, 1], "electron_barrier_with_HSE06_edges_eV": 2.31, "ceramic_HSE06_gap_on_its_mesh_eV": 5.88, "barrier_range_over_the_middle_atoms_eV": 0.75, "barrier_definition": "The bulk's HSE06 conduction edge, lined up on the electrostatic potential at the slab's middle atoms, less the slab's r²SCAN+rVV10 Fermi level. The range is the span of those atoms' line-ups. That span is between single sites of a thin, relaxed slab, and isn't the mean's error. In 173 test designs the innermost atoms alone moved the mean by at most about 0.25 eV.", "bulk_HSE06_and_r2SCAN_edges_seconds_on_16_CPUs": 79, "crystals": ["SrHfO₃ is indexed in Pnma, with a = 5.781 Å, b = 8.139 Å, c = 5.754 Å, as DFT relaxed it. It started from the Materials Project's entry mp-3378, which PET-MAD relaxed first."], "structure_relaxed_by_PET_MAD": {"cell_angstrom": [[5.754, 5.781, 0.0], [-11.507, 5.781, 0.0], [0.0, 0.0, 26.258]], "elements": ["Sr", "Sr", "Sr", "Sr", "Sr", "Sr", "O", "O", "O", "O", "O", "O", "O", "O", "O", "O", "O", "O", "Hf", "Hf", "Hf", "Hf", "Hf", "Hf", "O", "O", "O", "O", "O", "O", "Sr", "Sr", "Sr", "Sr", "Sr", "Sr", "O", "O", "O", "O", "O", "O", "O", "O", "O", "O", "O", "O", "Hf", "Hf", "Hf", "Hf", "Hf", "Hf", "O", "O", "O", "O", "O", "O", "Re", "Re", "Re", "Re", "Re", "Re", "Re", "Re", "Re", "Re", "Re", "Re", "Re", "Re", "Re", "Re", "Re", "Re", "Re", "Re", "Re", "Re", "Re", "Re", "Re", "Re", "Re", "Re", "Re", "Re", "Re", "Re", "Re", "Re", "Re", "Re", "Re", "Re", "Re", "Re", "Re", "Re", "Re", "Re", "Re", "Re", "Re", "Re", "Re", "Re", "Re", "Re", "Re", "Re", "Re", "Re", "Re", "Re", "Re", "Re"], "positions_angstrom": [[-5.853, 11.34, 5.641], [-0.099, 5.559, 5.641], [-5.853, 5.559, 5.641], [-2.777, 8.449, 5.642], [-8.531, 8.449, 5.642], [-2.777, 2.668, 5.642], [-0.382, 8.822, 5.5], [-6.136, 8.822, 5.5], [-0.382, 3.041, 5.5], [-2.494, 5.931, 5.5], [-8.248, 5.931, 5.5], [3.26, 5.931, 5.5], [-4.088, 9.878, 7.228], [1.665, 4.096, 7.228], [-4.088, 4.096, 7.228], [-4.542, 6.987, 7.228], [-10.296, 6.987, 7.228], [1.212, 6.987, 7.228], [-2.884, 5.756, 7.483], [-8.638, 5.756, 7.483], [2.87, 5.756, 7.483], [-5.747, 8.646, 7.483], [0.007, 2.865, 7.483], [0.007, 8.646, 7.483], [-7.004, 4.524, 7.822], [-7.004, 10.305, 7.822], [-1.251, 4.524, 7.822], [-1.626, 7.414, 7.822], [-7.38, 7.414, 7.822], [-1.626, 1.633, 7.822], [-2.875, 8.749, 9.64], [2.901, 3.017, 9.543], [-2.821, 2.991, 9.58], [-0.012, 5.903, 9.635], [-5.803, 5.904, 9.562], [-0.023, 0.09, 9.553], [-9.057, 5.728, 9.579], [2.416, 5.763, 9.551], [-3.291, 5.685, 9.637], [-5.307, 8.603, 9.546], [0.436, 2.833, 9.588], [-5.344, 2.913, 9.635], [-1.447, 7.268, 11.397], [-7.231, 7.252, 11.081], [-1.465, 1.531, 11.094], [-7.289, 4.295, 11.398], [4.342, 4.396, 10.93], [-1.312, 4.469, 11.357], [-5.848, 8.76, 11.535], [-0.014, 2.949, 11.568], [-5.756, 2.863, 11.641], [-2.877, 5.887, 11.634], [-8.623, 5.8, 11.561], [2.966, 5.773, 11.537], [-4.206, 7.495, 11.822], [1.432, 1.466, 12.327], [1.312, 7.007, 11.843], [-4.584, 10.406, 11.856], [1.73, 4.08, 11.858], [-4.293, 4.344, 12.257], [-2.132, 9.922, 14.093], [-0.378, 11.956, 14.26], [-3.039, 12.744, 14.108], [-5.584, 13.323, 14.116], [-8.232, 14.162, 14.234], [-10.963, 15.076, 14.257], [1.642, 13.68, 14.007], [-1.151, 14.613, 14.243], [-3.748, 15.502, 13.978], [-6.464, 16.186, 14.12], [-9.146, 16.813, 14.255], [-4.861, 10.6, 13.989], [-1.745, 17.27, 14.247], [-4.508, 18.196, 14.014], [-7.181, 18.829, 14.077], [-0.678, 10.334, 16.323], [1.278, 12.297, 16.29], [-1.432, 13.036, 16.358], [-4.095, 13.855, 16.245], [-6.743, 14.591, 16.293], [-9.442, 15.328, 16.374], [3.185, 14.181, 16.212], [0.546, 14.947, 16.201], [-2.204, 15.748, 16.344], [-4.847, 16.527, 16.174], [-7.522, 17.289, 16.279], [-3.334, 11.098, 16.17], [-5.966, 11.863, 16.311], [-8.722, 12.65, 16.293], [-5.626, 19.179, 16.236], [-2.181, 9.962, 18.532], [-0.263, 11.889, 18.532], [-2.948, 12.66, 18.532], [-5.634, 13.431, 18.532], [-8.319, 14.202, 18.532], [-11.004, 14.972, 18.532], [1.654, 13.816, 18.532], [-1.031, 14.587, 18.532], [-3.716, 15.358, 18.532], [-6.401, 16.128, 18.532], [-9.086, 16.899, 18.532], [-4.866, 10.733, 18.532], [-1.798, 17.285, 18.532], [-4.483, 18.056, 18.532], [-7.168, 18.826, 18.532], [-0.647, 10.348, 20.758], [1.271, 12.274, 20.758], [-1.414, 13.045, 20.758], [-4.099, 13.816, 20.758], [-6.784, 14.587, 20.758], [-9.469, 15.358, 20.758], [3.189, 14.202, 20.758], [0.504, 14.972, 20.758], [-2.181, 15.743, 20.758], [-4.866, 16.514, 20.758], [-7.552, 17.285, 20.758], [-3.332, 11.118, 20.758], [-6.017, 11.889, 20.758], [-8.702, 12.66, 20.758], [-5.634, 19.212, 20.758]]}, "structure_relaxed_by_DFT": {"cell_angstrom": [[5.754, 5.781, 0.0], [-11.507, 5.781, 0.0], [0.0, 0.0, 26.258]], "elements": ["Sr", "Sr", "Sr", "Sr", "Sr", "Sr", "O", "O", "O", "O", "O", "O", "O", "O", "O", "O", "O", "O", "Hf", "Hf", "Hf", "Hf", "Hf", "Hf", "O", "O", "O", "O", "O", "O", "Sr", "Sr", "Sr", "Sr", "Sr", "Sr", "O", "O", "O", "O", "O", "O", "O", "O", "O", "O", "O", "O", "Hf", "Hf", "Hf", "Hf", "Hf", "Hf", "O", "O", "O", "O", "O", "O", "Re", "Re", "Re", "Re", "Re", "Re", "Re", "Re", "Re", "Re", "Re", "Re", "Re", "Re", "Re", "Re", "Re", "Re", "Re", "Re", "Re", "Re", "Re", "Re", "Re", "Re", "Re", "Re", "Re", "Re", "Re", "Re", "Re", "Re", "Re", "Re", "Re", "Re", "Re", "Re", "Re", "Re", "Re", "Re", "Re", "Re", "Re", "Re", "Re", "Re", "Re", "Re", "Re", "Re", "Re", "Re", "Re", "Re", "Re", "Re"], "positions_angstrom": [[-5.853, 11.34, 5.641], [-0.099, 5.559, 5.641], [-5.853, 5.559, 5.641], [-2.777, 8.449, 5.642], [-8.531, 8.449, 5.642], [-2.777, 2.668, 5.642], [-0.382, 8.822, 5.5], [-6.136, 8.822, 5.5], [-0.382, 3.041, 5.5], [-2.494, 5.931, 5.5], [-8.248, 5.931, 5.5], [3.26, 5.931, 5.5], [-4.088, 9.878, 7.228], [1.665, 4.096, 7.228], [-4.088, 4.096, 7.228], [-4.542, 6.987, 7.228], [-10.296, 6.987, 7.228], [1.212, 6.987, 7.228], [-2.884, 5.756, 7.483], [-8.638, 5.756, 7.483], [2.87, 5.756, 7.483], [-5.747, 8.646, 7.483], [0.007, 2.865, 7.483], [0.007, 8.646, 7.483], [-7.004, 4.524, 7.822], [-7.004, 10.305, 7.822], [-1.251, 4.524, 7.822], [-1.626, 7.414, 7.822], [-7.38, 7.414, 7.822], [-1.626, 1.633, 7.822], [-2.874, 8.771, 9.636], [2.904, 3.031, 9.539], [-2.818, 3.0, 9.575], [-0.013, 5.909, 9.62], [-5.808, 5.897, 9.56], [-0.022, 0.091, 9.557], [-9.058, 5.738, 9.574], [2.409, 5.756, 9.539], [-3.306, 5.702, 9.613], [-5.296, 8.63, 9.54], [0.443, 2.824, 9.568], [-5.33, 2.922, 9.615], [-1.451, 7.282, 11.33], [-7.23, 7.279, 11.047], [-1.473, 1.527, 11.081], [-7.267, 4.327, 11.336], [4.351, 4.407, 10.954], [-1.324, 4.463, 11.28], [-5.834, 8.753, 11.516], [-0.018, 2.948, 11.536], [-5.765, 2.88, 11.599], [-2.872, 5.887, 11.593], [-8.61, 5.833, 11.549], [2.949, 5.786, 11.52], [-4.2, 7.484, 11.792], [1.404, 1.465, 12.235], [1.297, 7.013, 11.806], [-4.534, 10.375, 11.835], [1.702, 4.104, 11.808], [-4.295, 4.356, 12.165], [-2.127, 9.902, 14.122], [-0.35, 11.926, 14.229], [-3.018, 12.707, 14.151], [-5.562, 13.296, 14.105], [-8.228, 14.138, 14.21], [-10.959, 15.041, 14.233], [1.642, 13.668, 14.017], [-1.139, 14.61, 14.224], [-3.751, 15.467, 13.95], [-6.434, 16.144, 14.127], [-9.136, 16.79, 14.227], [-4.825, 10.595, 13.973], [-1.724, 17.254, 14.23], [-4.498, 18.156, 14.018], [-7.171, 18.804, 14.123], [-0.655, 10.305, 16.275], [1.295, 12.261, 16.253], [-1.402, 12.997, 16.288], [-4.093, 13.817, 16.207], [-6.741, 14.551, 16.234], [-9.442, 15.316, 16.305], [3.181, 14.169, 16.195], [0.54, 14.928, 16.182], [-2.204, 15.723, 16.269], [-4.847, 16.495, 16.156], [-7.527, 17.267, 16.235], [-3.337, 11.078, 16.182], [-5.977, 11.841, 16.274], [-8.712, 12.627, 16.235], [-5.622, 19.17, 16.217], [-2.183, 9.951, 18.512], [-0.265, 11.878, 18.512], [-2.95, 12.648, 18.512], [-5.635, 13.419, 18.512], [-8.32, 14.19, 18.512], [-11.005, 14.961, 18.512], [1.653, 13.805, 18.512], [-1.032, 14.576, 18.512], [-3.717, 15.346, 18.512], [-6.402, 16.117, 18.512], [-9.087, 16.888, 18.512], [-4.868, 10.722, 18.512], [-1.799, 17.273, 18.512], [-4.484, 18.044, 18.512], [-7.17, 18.815, 18.512], [-0.649, 10.336, 20.737], [1.269, 12.263, 20.737], [-1.416, 13.034, 20.737], [-4.101, 13.805, 20.737], [-6.786, 14.576, 20.737], [-9.471, 15.346, 20.737], [3.187, 14.19, 20.737], [0.502, 14.961, 20.737], [-2.183, 15.732, 20.737], [-4.868, 16.503, 20.737], [-7.553, 17.273, 20.737], [-3.334, 11.107, 20.737], [-6.019, 11.878, 20.737], [-8.704, 12.648, 20.737], [-5.635, 19.2, 20.737]]}, "notes_on_the_results": {"warnings": ["The ceramic's highest atom, from which the height is taken, is one O that stands 0.44 Å higher than the top of the bare face. It needn't have risen alone."]}, "run_times": ["search of a film's placings with PET-MAD (120 atoms): 87 s on 16 vCPUs (AMD EPYC).", "r²SCAN+rVV10 relaxation of a slab, 5 runs (60 to 120 atoms): 53 to 622 s each on 16 vCPUs (AMD EPYC, Intel Xeon).", "r²SCAN+rVV10 levels of a slab (120 atoms): 89 s on 16 vCPUs (AMD EPYC)."]}